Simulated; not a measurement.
{"film": "amorphous In–Ga oxide (In:Ga = 1:1)", "defect": "one added H", "method": "Plane-wave PAW DFT in VASP 6.6.1, with the potentials In_d, Ga_d_GW, Zn, O and H, at 450 eV, in a periodic amorphous cell of about 72 metal atoms, made self-consistent at the one k-point (¼, ¼, ¼). Each run begins with a rough one in PBEsol, which in a charged cell gives a BRMIX warning, as it starts from neutral atoms. Every run is a single point at a structure that r²SCAN relaxed in our DFT code, in a cell that a learned potential had quenched. A defect's structure is a minimum from a search about one site. It needn't be the lowest there, nor its charge the stable one. The cell has one defect for about 100 O, and a uniform background cancels any charge. Its O are matched to the perfect film's by the least movement, which also names any vacant site, and a distance from the defect is from the nearest of that site and its H. The O K edge is the absorption of X-rays by one O's 1s electron, in the dipole approximation, as the mean of three polarisations. The cell is made self-consistent, without spin, with a whole 1s electron or half of one taken from that O and from the cell, in the meta-GGA r²SCAN or LAK. With that density held, the empty levels are found at four special k-points. A line's energy is its level, plus the cost in total energy of the whole hole in the same functional, plus one constant for each method, which puts crystalline ZnO's highest peak at 537.6 eV, the median of seven published spectra, which span 1.1 eV. Lines are Gaussians, 1 eV wide at half height, and there are no vibrations or excitations of a second electron. Everything is for 528 to 548 eV. The edge is where the cross-section first reaches 0.25 Mb, the mean energy is weighted by it, and a peak is a maximum that stands out by 3% of the highest. An initial-state shift is the depth of r²SCAN's 1s level with no hole, less the mean in the perfect cell. For that, the levels of the half of the atoms that lie furthest from the defect are aligned with the perfect cell's. The O is the hydroxyl's, or at a vacancy the one within 4 Å whose level the vacancy changes most, up or down. It's compared with the O at the same site of the perfect film. A film's spectrum would be the mean over all its O. The initial-state shifts aren't corrected for the charged defect's periodic images or background. In, Ga and Zn count as bonded to O within 2.65, 2.35 and 2.5 Å, and to H within 2.45, 2.2 and 2.25, and H to O within 1.3. Sites with no such form, which can be most of them, give no value. Two sites that lead to one form count once, and a quantity is over those that have it in all its methods.", "film's_making": "The film is modelled by 8 cubic, periodic and stoichiometric cells of 180 atoms, with no surface and no hydrogen of their own. A learned potential cooled each from a melt, at 10 K/ps from 1,900 to 700 K, at no pressure. r²SCAN relaxed the cells to zero pressure, though a cube keeps a shear stress of about 1 GPa, and aged them: it put a vacancy (neutral, and +2) or a proton at each O, or a hydride beside each metal atom, relaxed, undid that and relaxed again, and kept any form that was over 0.04 eV lower with no O–O or metal–metal bond. A wider search can still find lower ones. A sputtered or ALD film isn't made so, and its structure may differ.", "known_errors": "At three sites in r²SCAN with a whole hole, a 3×3×3 mesh in place of the four k-points changed the cross-section by 1% on average, and moved the edge and peaks by at most 0.1 eV, though a faint peak can come or go. No larger cell was tried, and no second code has repeated a spectrum.", "lab_check": "Six measured peaks of crystalline β-Ga₂O₃, In₂O₃ and Mg(OH)₂ were compared with our nearest ones. On the scale that we had fixed beforehand, from the highest peaks of ZnO and MgO, r²SCAN's with a whole hole were 1.0 eV off on average, or 30% of the peaks' spacing, which misses our bar of 15%. That matched different peaks of MgO, so after seeing the spectra we set the scale here on ZnO alone. On it the miss is 0.5 eV (15%) with a whole hole in either functional, which is no fresh test. Half a hole does as well on the oxides, but gives no separate first peak in the hydroxide. The heights weren't checked, and we found no measured spectrum of a film like these or of a defect.", "summary_of": "O K edges", "density_g/cm³": 6.02, "cells": 8, "the change from the perfect film in the edge of a hydroxyl's O at charge +1, in eV": {"values": 32, "how_many_of_those_are_of_a_form_that": {"lies over another that a wider search found at its site": 3, "leaves a lasting rearrangement of the film": 9}, "mean": {"r²SCAN, whole hole": 1.85, "r²SCAN, half a hole": 1.95, "LAK, whole hole": 1.95}, "standard_deviation": {"r²SCAN, whole hole": 0.42, "r²SCAN, half a hole": 0.47, "LAK, whole hole": 0.42}, "least": {"r²SCAN, whole hole": 0.77, "r²SCAN, half a hole": 0.74, "LAK, whole hole": 0.84}, "most": {"r²SCAN, whole hole": 2.6, "r²SCAN, half a hole": 2.71, "LAK, whole hole": 2.72}, "mean_by_the_atom's_neighbours,_or_for_a_hydroxyl's_H_by_its_O's": {"In2 (5 values)": {"r²SCAN, whole hole": 2.11, "r²SCAN, half a hole": 2.18, "LAK, whole hole": 2.23}, "In2Ga (9 values)": {"r²SCAN, whole hole": 1.9, "r²SCAN, half a hole": 2.03, "LAK, whole hole": 1.96}, "In3 (5 values)": {"r²SCAN, whole hole": 2.09, "r²SCAN, half a hole": 2.17, "LAK, whole hole": 2.22}, "InGa (9 values)": {"r²SCAN, whole hole": 1.62, "r²SCAN, half a hole": 1.71, "LAK, whole hole": 1.72}}}, "the change from the perfect film in the mean energy of a hydroxyl's O at charge +1, in eV": {"values": 32, "how_many_of_those_are_of_a_form_that": {"lies over another that a wider search found at its site": 3, "leaves a lasting rearrangement of the film": 9}, "mean": {"r²SCAN, whole hole": 1.02, "r²SCAN, half a hole": 1.47, "LAK, whole hole": 1.04}, "standard_deviation": {"r²SCAN, whole hole": 0.2, "r²SCAN, half a hole": 0.23, "LAK, whole hole": 0.21}, "least": {"r²SCAN, whole hole": 0.61, "r²SCAN, half a hole": 1.09, "LAK, whole hole": 0.62}, "most": {"r²SCAN, whole hole": 1.36, "r²SCAN, half a hole": 1.9, "LAK, whole hole": 1.39}, "mean_by_the_atom's_neighbours,_or_for_a_hydroxyl's_H_by_its_O's": {"In2 (5 values)": {"r²SCAN, whole hole": 0.91, "r²SCAN, half a hole": 1.44, "LAK, whole hole": 0.93}, "In2Ga (9 values)": {"r²SCAN, whole hole": 1.0, "r²SCAN, half a hole": 1.44, "LAK, whole hole": 1.01}, "In3 (5 values)": {"r²SCAN, whole hole": 1.0, "r²SCAN, half a hole": 1.51, "LAK, whole hole": 1.03}, "InGa (9 values)": {"r²SCAN, whole hole": 1.1, "r²SCAN, half a hole": 1.55, "LAK, whole hole": 1.13}}}, "the edge of a hydroxyl's O at charge +1, in eV": {"values": 32, "how_many_of_those_are_of_a_form_that": {"lies over another that a wider search found at its site": 3, "leaves a lasting rearrangement of the film": 9}, "mean": {"r²SCAN, whole hole": 533.4, "r²SCAN, half a hole": 533.46, "LAK, whole hole": 533.45}, "standard_deviation": {"r²SCAN, whole hole": 0.43, "r²SCAN, half a hole": 0.51, "LAK, whole hole": 0.41}, "least": {"r²SCAN, whole hole": 532.42, "r²SCAN, half a hole": 532.59, "LAK, whole hole": 532.39}, "most": {"r²SCAN, whole hole": 534.24, "r²SCAN, half a hole": 534.6, "LAK, whole hole": 534.33}, "mean_by_the_atom's_neighbours,_or_for_a_hydroxyl's_H_by_its_O's": {"In2 (5 values)": {"r²SCAN, whole hole": 532.99, "r²SCAN, half a hole": 533.07, "LAK, whole hole": 533.03}, "In2Ga (9 values)": {"r²SCAN, whole hole": 533.65, "r²SCAN, half a hole": 533.73, "LAK, whole hole": 533.67}, "In3 (5 values)": {"r²SCAN, whole hole": 533.34, "r²SCAN, half a hole": 533.27, "LAK, whole hole": 533.43}, "InGa (9 values)": {"r²SCAN, whole hole": 533.18, "r²SCAN, half a hole": 533.2, "LAK, whole hole": 533.23}}}, "the mean energy of a hydroxyl's O at charge +1, in eV": {"values": 32, "how_many_of_those_are_of_a_form_that": {"lies over another that a wider search found at its site": 3, "leaves a lasting rearrangement of the film": 9}, "mean": {"r²SCAN, whole hole": 539.52, "r²SCAN, half a hole": 540.21, "LAK, whole hole": 539.52}, "standard_deviation": {"r²SCAN, whole hole": 0.31, "r²SCAN, half a hole": 0.32, "LAK, whole hole": 0.32}, "least": {"r²SCAN, whole hole": 538.71, "r²SCAN, half a hole": 539.33, "LAK, whole hole": 538.66}, "most": {"r²SCAN, whole hole": 540.04, "r²SCAN, half a hole": 540.73, "LAK, whole hole": 540.05}, "mean_by_the_atom's_neighbours,_or_for_a_hydroxyl's_H_by_its_O's": {"In2 (5 values)": {"r²SCAN, whole hole": 539.26, "r²SCAN, half a hole": 539.89, "LAK, whole hole": 539.24}, "In2Ga (9 values)": {"r²SCAN, whole hole": 539.6, "r²SCAN, half a hole": 540.3, "LAK, whole hole": 539.6}, "In3 (5 values)": {"r²SCAN, whole hole": 539.18, "r²SCAN, half a hole": 539.81, "LAK, whole hole": 539.19}, "InGa (9 values)": {"r²SCAN, whole hole": 539.69, "r²SCAN, half a hole": 540.38, "LAK, whole hole": 539.7}}}}